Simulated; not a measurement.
{"formula": "AlO(OH)", "space_group": "Pnma", "property": "vacancy", "of": {"defect": "O vacancy", "site": ["O", "4c", 0.4462, 0.25, 0.3035], "charge": 0}, "method": {"name": "r²SCAN supercell, relaxed in a fixed cell", "program": "dft", "known_error": "In 25 pure metals the vacancy's energy was 0.3 eV from the measured one on average and up to 1.1 eV off, and O's in twelve oxides 0.8 eV and up to 1.9; no alloy or metallic compound was checked, and of magnetic compounds only two oxides, whose O vacancies were 0.3 and 0.9 eV too high."}, "notes": ["It is in a supercell of 128 atoms that repeats every 10.5 Å.", "In the compound the chemical potential of O is at most its element's, and wherever it is lower, the vacancy costs less by as much.", "Only the neutral defect was calculated, though in a crystal with a gap a charged one may cost less.", "An element's sites are numbered in the order in which the structure lists them.", "The remaining notes are on the crystal's structure and ground state.", "The gap in r²SCAN is typically 20 to 30% too narrow, by our tests."], "structure": {"cell": {"a": 9.417, "b": 2.843, "c": 4.398}, "sites": [["Al", "4c", 0.1443, 0.25, 0.0466], ["O", "4c", 0.3014, 0.25, 0.7901], ["O", "4c", 0.4462, 0.25, 0.3035], ["H", "4c", 0.4114, 0.25, 0.0899]], "relaxed_in": "r²SCAN", "starting_structure": "a measured one from the Crystallography Open Database"}, "values": {"formation_energy_with_its_atom_put_in_its_element_eV": 4.75, "the_same_with_no_atom_moved_eV": 7.1, "element_as": "O₂ molecules", "change_of_net_moment_muB": 0.0}, "ground_state": {"method": "r²SCAN", "program": "dft", "energy_above_hull_meV_per_atom": 0, "magnetic_order": "none"}, "notes_on_the_results": {"notes": ["Of the sites that DFT relaxed, the cheapest is O2.", "Relaxing moves the nearest atom, H, by 0.91 Å inwards. The distances that shorten by 0.4 Å or more, to under 3.6 Å, are 2 Al–H from 2.52 to 1.93 Å, 1 Al–H from 2.71 to 1.99 Å, 2 Al–H from 3.93 to 3.45 Å, 3 H–O from 3.29 to 2.41 Å, 2 H–H from 4.22 to 3.23 Å and 1 H–H from 4.40 to 3.39 Å.", "The crystal's gap in r²SCAN is 6.58 eV, and the vacancy leaves no level deep in it, and no free electrons or holes. Its filled levels lie in the valence band or near it, so any electrons that it frees lie that low, which doesn't rule out a deep donor.", "A learned potential (PET-OMat) gave DFT its first guess, and found no other low minimum by pushing the atoms around this vacancy. From the undistorted crystal, DFT reached the same energy. A further site was relaxed only with that potential, which puts O1 higher, though it can misrank them."]}, "run_times": {"this_property": ["The learned potential PET-OMat, relaxations of a supercell with a vacancy (127 atoms, 2 defect positions): 1.9 min on 16 vCPUs (AMD EPYC).", "r²SCAN relaxation in a fixed cell, 3 runs (9 k-points): from 21 s (128 atoms, 5 steps) to 33 s (127 atoms, 10 steps) on 16 vCPUs (AMD EPYC), summing to 82 s.", "r²SCAN single point, 6 runs (127 atoms): from 14 s (9 k-points) to 41 s (3×3×3 k-mesh) on 16 vCPUs (AMD EPYC), summing to 3.0 min.", "r²SCAN single point, 2 runs (16 atoms): 7 s (72 k-points) and 9 s (216 k-points) on 4 vCPUs (AMD EPYC).", "Together these used 1.7 vCPU-hours.", "Its runs, timed or not, include those on the perfect crystal, but not any shared ones behind its element's energy."]}}